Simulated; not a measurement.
{"formula": "Ga2S3", "space_group": "P6_1", "property": "electric field gradients and quadrupole couplings", "method": {"name": "r²SCAN", "program": "dft", "known_error": "In our tests on 74 crystals, 83 quadrupole couplings of various elements lay typically 10% from the measured ones, and within 25% four times in five, though small ones can be far off."}, "notes": ["The gradients are for atoms at rest. Vzz is the tensor's principal value of largest size. A coupling is the size of eQVzz/h, for the isotope's tabulated quadrupole moment Q (Stone, IAEA, INDC(NDS)-0833, 2021). A site's number counts its element's sites in the structure's order.", "The remaining notes are on the crystal's structure and ground state.", "The gap in r²SCAN is typically 20 to 30% too narrow, by our tests."], "values": {"sites": {"Ga1": {"Vzz_1e21_V_per_m2": -5.86, "asymmetry": 0.1, "Vzz_axis": "towards a neighbouring S", "isotope": "69Ga", "quadrupole_coupling_size_MHz": 24.2, "highest_NQR_line_MHz": 12.1}, "Ga2": {"Vzz_1e21_V_per_m2": -5.93, "asymmetry": 0.29, "Vzz_axis": "towards a neighbouring S", "isotope": "69Ga", "quadrupole_coupling_size_MHz": 24.5, "highest_NQR_line_MHz": 12.4}, "S1": {"Vzz_1e21_V_per_m2": -10.3, "asymmetry": 0.08, "isotope": "33S", "quadrupole_coupling_size_MHz": 17.3, "highest_NQR_line_MHz": 8.64}, "S2": {"Vzz_1e21_V_per_m2": -10.4, "asymmetry": 0.11, "isotope": "33S", "quadrupole_coupling_size_MHz": 17.4, "highest_NQR_line_MHz": 8.74}, "S3": {"Vzz_1e21_V_per_m2": -14.6, "asymmetry": 0.57, "isotope": "33S", "quadrupole_coupling_size_MHz": 24.6, "highest_NQR_line_MHz": 12.9}}}, "structure": {"cell": {"a": 6.476, "c": 18.141}, "sites": [["Ga", "6a", 0.0055, 0.3313, 0], ["Ga", "6a", 0.018, 0.3641, 0.6636], ["S", "6a", 0.0012, 0.3455, 0.8721], ["S", "6a", 0.0149, 0.3341, 0.5363], ["S", "6a", 0.0129, 0.6743, 0.7112]], "relaxed_in": "r²SCAN", "starting_structure": "a calculated one from the Materials Cloud three-dimensional crystals database, as copied in the data set Massive Atomic Diversity"}, "ground_state": {"method": "r²SCAN", "program": "dft", "energy_above_hull_meV_per_atom": 0, "magnetic_order": "none"}, "notes_on_the_results": {"notes": ["By Löwdin's projections, Ga1's p orbital along the axis of Vzz holds 0.57 electrons, and the two across it 0.54 each on average; Ga2's p orbital along the axis of Vzz holds 0.58 electrons, and the two across it 0.54 each on average. These counts move charge from anions to cations, so they compare only between sites with like neighbours, and to about 0.03 electron. So small an imbalance says little about the gradient."]}, "run_times": {"this_property": ["r²SCAN single point with electric field gradients (30 atoms, 72 k-points): 12 s on 16 vCPUs (AMD EPYC).", "r²SCAN single point (30 atoms, 72 k-points): 24 s on 16 vCPUs (AMD EPYC).", "Together these used 9.6 vCPU-minutes."]}}